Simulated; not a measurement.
{"formula": "Rb3PS4", "space_group": "Pnma", "property": "lattice thermal conductivity", "of": {"temperature_K": 600}, "method": {"name": "the phonons' Boltzmann equation with three-phonon, four-phonon and isotope scattering, and wave-like tunnelling between branches, on forces from r²SCAN+rVV10", "program": "The DFT code, phono3py 4.13 and FourPhonon 1.3, with our own scripts for the force constants", "known_error": "In our tests near 300 K, some in PBEsol, crystals that were too anharmonic for this method or had imaginary modes came out at 0.3 to 4 times the measured value."}, "notes": ["An element's sites are numbered in the order in which the structure lists them.", "Wavevectors q are in the reciprocal axes of the conventional cell.", "The remaining notes are on the crystal's structure and ground state.", "The gap in r²SCAN+rVV10 is typically 20 to 30% too narrow, by our tests."], "caution": "Some of these results are doubtful; see the notes after them.", "structure": {"cell": {"a": 9.243, "b": 10.911, "c": 9.225}, "sites": [["Rb", "4c", 0.1547, 0.25, 0.0912], ["Rb", "8d", 0.0401, 0.5401, 0.2949], ["P", "4c", 0.223, 0.25, 0.5207], ["S", "4c", 0.0184, 0.25, 0.4318], ["S", "4c", 0.2096, 0.25, 0.7422], ["S", "8d", 0.1709, 0.5948, 0.9551]], "relaxed_in": "r²SCAN+rVV10", "starting_structure": "a measured one from the Crystallography Open Database"}, "values": {"conductivity_W_per_m_K": null}, "ground_state": {"method": "r²SCAN+rVV10", "program": "dft", "energy_above_hull_meV_per_atom": 0, "magnetic_order": "none"}, "notes_on_the_results": {"notes": ["The conductivity isn't settled, since at 600 K the calculated widths of its phonons are on average 13.1% of their frequencies, and we trust this perturbation theory only up to 8%. Without four-phonon scattering, whose calculated rates are unsure once they are so high, the mean width would be 8.0%. The fitted force constants give no imaginary phonon.", "The solution itself came to 0.30 W/(m K), as a mean over directions. That and the figures below may be far off, and count as no values. In our tests, crystals that were too anharmonic mostly came out at 0.4 to 0.9 times their measured conductivities, but CuI at 4 times. The force constants were fitted to the forces in 46 randomly displaced supercells, with Born charges found by perturbation theory with r²SCAN.", "By direction, the solution came to 0.28 W/(m K) along a, 0.36 along b and 0.26 along c.", "The heat capacity is 1.38 MJ/(m³ K). In displacements as large as classical thermal motion's, the cubic forces are 29% of the harmonic ones. The strongest bonds set that figure, which says little of a loosely held atom. Over all the modes, most of which carry little heat, the phonons' widths are on average 13.1% of their frequencies, and would be 8.0% without four-phonon scattering. Four-phonon collisions make 34% of the scattering of those that carry the heat.", "Half of the heat is carried by phonons below 28 cm⁻¹, and nine tenths below 85, in a spectrum that reaches 571 and whose widest gap runs from 275 to 419. Half is carried by free paths of over 1.4 nm, in modes that hold 0.94% of the heat capacity. Half is carried by phonons that are faster than 1.3 km/s, and half by those that live longer than 1.2 ps. These medians follow whichever modes still carry the heat, so more scattering can raise them.", "By frequency, in steps of 20 cm⁻¹ from zero, the shares of the heat are 37, 29, 14, 8, 6 and 2%, with 5% above 120. By branch, counted from the lowest at each wavevector, the first 6 carry 12, 26, 16, 5, 4 and 3%, and the other 90 together 34%.", "These are the 8 modes with the largest shares of the heat on this mesh of 125 wavevectors, each with its number of equivalent wavevectors, its frequency, speed and lifetime, and their joint share: branch 2 at q = (0, 0, 1/5), ×2, 14 cm⁻¹, 1.8 km/s, 13 ps, 7.1%; branch 2 at q = (1/5, 0, 0), ×2, 13 cm⁻¹, 1.8 km/s, 13 ps, 7.0%; branch 3 at q = (0, 1/5, 0), ×2, 19 cm⁻¹, 2.9 km/s, 6.1 ps, 6.8%; branch 2 at q = (0, 1/5, 0), ×2, 11 cm⁻¹, 1.8 km/s, 8.5 ps, 3.6%; branch 2 at q = (1/5, 1/5, 0), ×4, 17 cm⁻¹, 1.7 km/s, 2.9 ps, 2.2%; branch 1 at q = (0, 1/5, 1/5), ×4, 16 cm⁻¹, 1.6 km/s, 2.9 ps, 2.0%; branch 3 at q = (0, 0, 1/5), ×2, 24 cm⁻¹, 3.2 km/s, 1.2 ps, 2.0%; branch 1 at q = (0, 1/5, 0), ×2, 11 cm⁻¹, 1.9 km/s, 4.2 ps, 1.9%. The modes nearest Γ also stand for the longer waves that the mesh misses, so their shares, and those of the lowest frequencies, depend on the mesh. The four-phonon rates are sampled at random, so the lifetime and share of a mode that is scattered mostly that way can be far off.", "It would be 26% higher without four-phonon scattering, the same with one isotope of each element, and the same by relaxation times. Tunnelling between modes gives 71% of it, or 0.21 W/(m K), which is left out of the shares of the heat above. Our own correction for the longest sound waves, which phono3py's mesh samples poorly, gives 5% of the conductivity. In grains of 100 nm, whose walls scatter every phonon, it is 0.30 W/(m K), or 100% as much. That includes 0.21 W/(m K) of tunnelling, which was calculated again with the walls' scattering added to the modes' widths. Of the heat in those grains, tunnelling aside, half is carried below 30 cm⁻¹ and nine tenths below 88, and the lowest three branches carry 51%. With tunnelling, the conductivity within such a grain is 0.28 W/(m K) along a, 0.35 along b and 0.26 along c. Tunnelling isn't calculated again for the mean values without four-phonon scattering and with one isotope of each element, but is held at 0.21 W/(m K).", "By the fitted force constants, the lowest optical mode at Γ is 23 cm⁻¹, moving the atoms mostly along b, with 82% of its kinetic energy on Rb (67% on Rb1 and 15% on Rb2) and 15% on S (13% on S3); and the lowest mode of the waves that double the cell, at q = (1/2, 0, 1/2), is 20 cm⁻¹, moving the atoms mostly along b, with 77% of its kinetic energy on Rb (57% on Rb1 and 20% on Rb2) and 20% on S (16% on S3). Under 40 cm⁻¹ the fit can be off by tens of cm⁻¹, and can hide a weak instability. A mode can be low because its atoms are heavy, so these shares needn't show which atom is held most loosely.", "At 600 K its phonons are strongly damped. Heat then also shifts their frequencies, which is left out, and can change the value by a third or more.", "A separate calculation of its harmonic spectrum, by frozen waves, found no imaginary mode at its own wavevectors.", "The remaining notes are on the crystal's structure and ground state.", "Learned potentials relaxed some other structures of this formula and put them higher, and DFT didn't calculate them, so one may still be lower."]}, "run_times": {"this_property": ["Drawing of randomly displaced supercells: 3 s on 4 vCPUs (AMD EPYC).", "r²SCAN+rVV10 single point, 50 runs: from 16 s (96 atoms, 4 k-points) to 98 s (160 atoms, 2×2×2 k-mesh) on 16 vCPUs (AMD EPYC), summing to 25 min.", "r²SCAN DFPT permittivity and Born charges with their ground state (32 atoms, 3×3×3 k-mesh, further k-points of its own for the field's response): 43 s on 16 vCPUs (AMD EPYC).", "phono3py and FourPhonon, phonon Boltzmann transport with three-phonon scattering and randomly sampled four-phonon processes, after a fit of force constants to given forces (32 atoms, 125 three-phonon q-points): 4.4 min on 16 vCPUs (AMD EPYC).", "Together these used 8.1 vCPU-hours."]}}